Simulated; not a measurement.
{"formula": "La2Rh2Sb", "space_group": "P4/mbm", "property": "orbital make-up of the electronic states", "method": {"name": "r²SCAN, with Löwdin's projections of the states", "program": "our DFT code", "known_error": "In our tests on 61 crystals, our DFT code and VASP agreed within 0.05 eV on a centre and 1 point on a share nine times in ten, but another choice of orbitals often changes a share by 10 to 60% of itself, and typically moves a centre by 0.1 eV, or by 0.3 for an early metal's d and 0.7 for a metal's p."}, "notes": ["Our DFT code projects the states on free atoms' orbitals, made orthogonal by Löwdin's method, and our own script averages over energy, so counts and shares are approximate.", "A shell's centre is the mean energy of the middle 80% of its filled states, over all its element's atoms, and its marks are the means around their 10% and 90% points. Its count includes its share of the bonds, so a formally empty shell has one too.", "Energies are from the Fermi level, and states are counted down to −12 eV, or −17 for La 5d, Sb 5s and Sb 5p. A shell may have gaps between its marks, so its centre is a mean and needn't be a level. Weight in a distant band can pull a mark far out, and the centre too.", "Densities of states are of both spins, and are converged to about 5%, except beside narrow peaks and in dips. Those at the Fermi level are averaged over about 0.1 eV, so beside a steep edge they take in its tail.", "The rest of the states lies in shells that aren't named, such as most elements' outer s, or in no orbital, as between the atoms. Most metals' empty p shells aren't projected on, so their neighbours' counts and shares take in part of that weight.", "The d shell of La is wide enough to take in part of the neighbours' states, so its weight in the filled states and at the Fermi level can be too high.", "The f shell of La is empty in the free atom, so its count is mixed in from other states, and its weight in the filled states and at the Fermi level depends much on the projection.", "These states are calculated without spin–orbit coupling, which would split Sb 5p."], "values": {"filled_shells": {"La 5d": {"electrons_per_atom": 2.1, "centre_eV": -2.54, "lower_mark_eV": -5.6, "upper_mark_eV": -0.5}, "La 4f": {"electrons_per_atom": 0.2, "centre_eV": -1.64, "lower_mark_eV": -3.3, "upper_mark_eV": -0.3}, "Rh 4d": {"electrons_per_atom": 8.4, "centre_eV": -2.12, "lower_mark_eV": -3.4, "upper_mark_eV": -0.9}, "Sb 5s": {"electrons_per_atom": 1.5, "centre_eV": -9.57, "lower_mark_eV": -9.9, "upper_mark_eV": -6.6}, "Sb 5p": {"electrons_per_atom": 3.5, "centre_eV": -3.01, "lower_mark_eV": -4.3, "upper_mark_eV": -0.5}}, "states_at_the_fermi_level_per_eV_per_atom": 0.65, "mean_states_per_eV_per_atom_in_ranges_from_the_fermi_level": {"−1.5 to 0 eV": 0.97, "−0.3 to 0 eV": 0.74, "0 to 0.3 eV": 0.55, "0 to 1.5 eV": 0.55}, "shares_at_the_fermi_level_percent": {"Rh 4d": 30, "La 5d": 28, "Sb 5p": 20, "La 4f": 6, "Sb 5s": 1, "the rest": 16}, "states_at_the_fermi_level_per_eV_per_atom_of_its_element": {"La 5d": 0.45, "La 4f": 0.089, "Rh 4d": 0.48, "Sb 5s": 0.034, "Sb 5p": 0.65}}, "structure": {"cell": {"a": 7.541, "c": 4.087}, "sites": [["La", "4g", 0.1771, 0.6771, 0], ["Rh", "4h", 0.3655, 0.8655, 0.5], ["Sb", "2b", 0, 0, 0.5]], "relaxed_in": "r²SCAN", "starting_structure": "a calculated one from the Alexandria database"}, "ground_state": {"method": "r²SCAN", "program": "our DFT code", "energy_above_hull_meV_per_atom": 128, "magnetic_order": "none"}, "notes_on_the_results": {"notes": ["Within 1.5 eV of the Fermi level the density of states, per eV and atom and averaged over about 0.1 eV, is highest (2.37) at the lower end of that range. Within 1.5 eV of the Fermi level it is lowest (0.34) at +1.20 eV.", "The remaining notes are on the crystal's structure and ground state.", "Another structure of this formula, one from Alexandria in space group Immm, lies 60 meV per atom below the crystal."]}, "run_times": {"this_property": ["Our DFT code, r²SCAN single point with density of states (10 atoms, 225 k-points, 1,296-point k-mesh for the density of states): 25 s on 16 vCPUs (Intel Xeon)."]}}